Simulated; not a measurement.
{"material": "amorphous Ca₀.₈Si₀.₂O₁.₂ on GaN", "family": "amorphous insulators on GaN and silicon carbide", "design": {"channel": "GaN", "host": "Ca", "guest": "Si", "share": 0.2, "nitrogen": 0}, "what": "one periodic stack of amorphous Ca₀.₈Si₀.₂O₁.₂ and GaN(0001), with two interfaces", "formula": "Ca44Ga120H18N120O75Si11", "method": "Quenched from the melt with the learned potential PET-MAD, and partly relaxed in r²SCAN with the channel's inner planes held. The barriers use this stack's line-up, HSE06 edges for the channel, and dielectric-dependent PBE0 edges for the vibrating glass. The channel is two mirrored halves, whose backs are capped with hydrogen and face each other across a gap.", "check_against_measurements": {"summary": "Barriers for holes were compared with 18 photoemission values from three groups, mostly of simple oxides on GaN. A change of insulator within one group's values was 0.63 eV off, against 1.03 eV for predicting no change, but among the metal oxides alone it was hardly better than predicting no change. Barriers for electrons failed the same check (1.6 eV off, no better than no change), and oxynitrides, the interface's own dipole and the other properties are unchecked.", "properties": {"barrier for holes": {"bar": "missed, with an error in a change of 0.63 eV, where 0.5 was allowed and predicting no change gives 1.03", "least_change_taken_as_resolved": "0.65 eV"}}, "failed": {"barrier for electrons": "an error in a change of 1.63 eV, against a bar of 0.50 and 1.60 for predicting no change"}}, "known_limit": "Against 12 measured cases on GaN and SiC, ten of this method's conduction edges were within about 0.8 eV, as often high as low. MgO's was about 3 eV too low, and that of an oxide of Al and Ti 1.5 eV too high. So a change in the barrier for electrons between insulators was no better than predicting none.", "caveats": ["By our own rule, a cell is partly crystallised if its cations' strongest Bragg peak is over half a perfect crystal's. Glassy ones have 0.15 to 0.4 of it, and some lie between.", "The hybrid's gaps of these glasses can miss those of real films by about 2 eV either way. Silica's is 9.9 eV against a measured 8.9 (Afanas'ev and Stesmans, 2000), and MgO's barriers on GaN are 2.3 eV for holes and 0.1 for electrons, against a measured 1.2 and 2.8 (Supardan and colleagues, 2019)."], "quench_ps": 13.8, "partly_crystallised": false, "strongest_bragg_peak_of_the_cations": 0.185, "barriers_ev": {"electrons": 0.987, "holes": 1.776}, "r2scan_gap_at_one_k_point_ev": 2.337, "largest_force_left_ev_angstrom": 0.061, "structure_from_learned_potential": {"lattice_angstrom": [[9.567, 5.524, 0.0], [-9.567, 5.524, 0.0], [0.0, 0.0, 50.747]], "sites_fractional": [["Ga", 0.9923, 0.4974, 0.5551], ["Ga", 0.169, 0.8339, 0.5448], ["Ga", 0.0059, 0.0039, 0.5523], ["Ga", 0.1685, 0.333, 0.5509], ["Ga", 0.3307, 0.6629, 0.5543], ["Ga", 0.3348, 0.1685, 0.5491], ["Ga", 0.5028, 0.4959, 0.5533], ["Ga", 0.6539, 0.825, 0.5544], ["Ga", 0.5037, 0.002, 0.5536], ["Ga", 0.6608, 0.328, 0.5569], ["Ga", 0.8324, 0.6721, 0.5547], ["Ga", 0.8348, 0.16, 0.5546], ["N", 0.1625, 0.6624, 0.5407], ["N", 0.3356, 0.0006, 0.5389], ["N", 0.1663, 0.1669, 0.5381], ["N", 0.3358, 0.5004, 0.5403], ["N", 0.493, 0.8311, 0.5402], ["N", 0.5033, 0.331, 0.5393], ["N", 0.6665, 0.6672, 0.5402], ["N", 0.8311, 0.991, 0.5412], ["N", 0.671, 0.1679, 0.5411], ["N", 0.8276, 0.5, 0.5421], ["N", 0.0019, 0.8354, 0.5398], ["N", 0.9997, 0.3341, 0.541], ["Ga", 0.1661, 0.6631, 0.5013], ["Ga", 0.336, 0.0017, 0.5004], ["Ga", 0.166, 0.1666, 0.5006], ["Ga", 0.3347, 0.5004, 0.502], ["Ga", 0.4994, 0.8331, 0.5022], ["Ga", 0.5026, 0.3346, 0.5016], ["Ga", 0.6667, 0.6672, 0.5023], ["Ga", 0.832, 0.9985, 0.5025], ["Ga", 0.6679, 0.1681, 0.5028], ["Ga", 0.8315, 0.4994, 0.5032], ["Ga", 0.9975, 0.8331, 0.5009], ["Ga", 0.999, 0.3331, 0.5023], ["N", 0.0, 0.5, 0.4891], ["N", 0.1667, 0.8333, 0.4891], ["N", 0.0, 0.0, 0.4891], ["N", 0.1667, 0.3333, 0.4891], ["N", 0.3333, 0.6667, 0.4891], ["N", 0.3333, 0.1667, 0.4891], ["N", 0.5, 0.5, 0.4891], ["N", 0.6667, 0.8333, 0.4891], ["N", 0.5, 0.0, 0.4891], ["N", 0.6667, 0.3333, 0.4891], ["N", 0.8333, 0.6667, 0.4891], ["N", 0.8333, 0.1667, 0.4891], ["Ga", 0.0, 0.5, 0.4505], ["Ga", 0.1667, 0.8333, 0.4505], ["Ga", 0.0, 0.0, 0.4505], ["Ga", 0.1667, 0.3333, 0.4505], ["Ga", 0.3333, 0.6667, 0.4505], ["Ga", 0.3333, 0.1667, 0.4505], ["Ga", 0.5, 0.5, 0.4505], ["Ga", 0.6667, 0.8333, 0.4505], ["Ga", 0.5, 0.0, 0.4505], ["Ga", 0.6667, 0.3333, 0.4505], ["Ga", 0.8333, 0.6667, 0.4505], ["Ga", 0.8333, 0.1667, 0.4505], ["N", 0.1667, 0.6667, 0.4379], ["N", 0.3333, 1.0, 0.4379], ["N", 0.1667, 0.1667, 0.4379], ["N", 0.3333, 0.5, 0.4379], ["N", 0.5, 0.8333, 0.4379], ["N", 0.5, 0.3333, 0.4379], ["N", 0.6667, 0.6667, 0.4379], ["N", 0.8333, 1.0, 0.4379], ["N", 0.6667, 0.1667, 0.4379], ["N", 0.8333, 0.5, 0.4379], ["N", 0.0, 0.8333, 0.4379], ["N", 1.0, 0.3333, 0.4379], ["Ga", 0.1667, 0.6667, 0.3994], ["Ga", 0.3333, 1.0, 0.3994], ["Ga", 0.1667, 0.1667, 0.3994], ["Ga", 0.3333, 0.5, 0.3994], ["Ga", 0.5, 0.8333, 0.3994], ["Ga", 0.5, 0.3333, 0.3994], ["Ga", 0.6667, 0.6667, 0.3994], ["Ga", 0.8333, 1.0, 0.3994], ["Ga", 0.6667, 0.1667, 0.3994], ["Ga", 0.8333, 0.5, 0.3994], ["Ga", 0.0, 0.8333, 0.3994], ["Ga", 1.0, 0.3333, 0.3994], ["N", 0.0, 0.5, 0.3867], ["N", 0.1667, 0.8333, 0.3867], ["N", 0.0, 0.0, 0.3867], ["N", 0.1667, 0.3333, 0.3867], ["N", 0.3333, 0.6667, 0.3867], ["N", 0.3333, 0.1667, 0.3867], ["N", 0.5, 0.5, 0.3867], ["N", 0.6667, 0.8333, 0.3867], ["N", 0.5, 0.0, 0.3867], ["N", 0.6667, 0.3333, 0.3867], ["N", 0.8333, 0.6667, 0.3867], ["N", 0.8333, 0.1667, 0.3867], ["Ga", 0.0, 0.5, 0.3482], ["Ga", 0.1667, 0.8333, 0.3482], ["Ga", 0.0, 0.0, 0.3482], ["Ga", 0.1667, 0.3333, 0.3482], ["Ga", 0.3333, 0.6667, 0.3482], ["Ga", 0.3333, 0.1667, 0.3482], ["Ga", 0.5, 0.5, 0.3482], ["Ga", 0.6667, 0.8333, 0.3482], ["Ga", 0.5, 0.0, 0.3482], ["Ga", 0.6667, 0.3333, 0.3482], ["Ga", 0.8333, 0.6667, 0.3482], ["Ga", 0.8333, 0.1667, 0.3482], ["N", 0.1667, 0.6667, 0.3356], ["N", 0.3333, 1.0, 0.3356], ["N", 0.1667, 0.1667, 0.3356], ["N", 0.3333, 0.5, 0.3356], ["N", 0.5, 0.8333, 0.3356], ["N", 0.5, 0.3333, 0.3356], ["N", 0.6667, 0.6667, 0.3356], ["N", 0.8333, 1.0, 0.3356], ["N", 0.6667, 0.1667, 0.3356], ["N", 0.8333, 0.5, 0.3356], ["N", 0.0, 0.8333, 0.3356], ["N", 1.0, 0.3333, 0.3356], ["H", 0.3333, 1.0, 0.3155], ["H", 0.1667, 0.1667, 0.3155], ["H", 0.3333, 0.5, 0.3155], ["H", 0.5, 0.8333, 0.3155], ["H", 0.6667, 0.6667, 0.3155], ["H", 0.6667, 0.1667, 0.3155], ["H", 0.8333, 0.5, 0.3155], ["H", 0.0, 0.8333, 0.3155], ["H", 1.0, 0.3333, 0.3155], ["Ga", 0.0067, 0.5061, 0.9984], ["Ga", 0.1704, 0.8341, 0.9997], ["Ga", 0.0099, 0.9988, 0.9985], ["Ga", 0.1654, 0.333, 0.0027], ["Ga", 0.3363, 0.6659, 0.0022], ["Ga", 0.3355, 0.1718, 0.0012], ["Ga", 0.5026, 0.5002, 0.0021], ["Ga", 0.6668, 0.8307, 0.9985], ["Ga", 0.5009, 0.9986, 0.0021], ["Ga", 0.6664, 0.3294, 0.9976], ["Ga", 0.831, 0.6694, 0.9984], ["Ga", 0.8288, 0.1604, 0.9984], ["N", 0.1696, 0.6689, 0.0132], ["N", 0.3332, 0.0025, 0.0124], ["N", 0.1679, 0.1678, 0.0139], ["N", 0.334, 0.4998, 0.0139], ["N", 0.504, 0.8328, 0.0134], ["N", 0.5052, 0.3337, 0.0133], ["N", 0.668, 0.6668, 0.0129], ["N", 0.8377, 0.9969, 0.0111], ["N", 0.667, 0.1652, 0.0127], ["N", 0.8347, 0.5018, 0.0103], ["N", 0.0018, 0.8289, 0.0119], ["N", 0.9966, 0.333, 0.0116], ["Ga", 0.1663, 0.6667, 0.0513], ["Ga", 0.3328, 0.0002, 0.0512], ["Ga", 0.1664, 0.1661, 0.0517], ["Ga", 0.3336, 0.5, 0.052], ["Ga", 0.5015, 0.8332, 0.0515], ["Ga", 0.5014, 0.3331, 0.0513], ["Ga", 0.6676, 0.6674, 0.0512], ["Ga", 0.8341, 0.9996, 0.05], ["Ga", 0.6674, 0.1674, 0.051], ["Ga", 0.8333, 0.5004, 0.0498], ["Ga", 0.0, 0.8326, 0.0506], ["Ga", 0.9986, 0.3333, 0.0506], ["N", 0.0, 0.5, 0.0638], ["N", 0.1667, 0.8333, 0.0638], ["N", 0.0, 0.0, 0.0638], ["N", 0.1667, 0.3333, 0.0638], ["N", 0.3333, 0.6667, 0.0638], ["N", 0.3333, 0.1667, 0.0638], ["N", 0.5, 0.5, 0.0638], ["N", 0.6667, 0.8333, 0.0638], ["N", 0.5, 0.0, 0.0638], ["N", 0.6667, 0.3333, 0.0638], ["N", 0.8333, 0.6667, 0.0638], ["N", 0.8333, 0.1667, 0.0638], ["Ga", 0.0, 0.5, 0.1024], ["Ga", 0.1667, 0.8333, 0.1024], ["Ga", 0.0, 0.0, 0.1024], ["Ga", 0.1667, 0.3333, 0.1024], ["Ga", 0.3333, 0.6667, 0.1024], ["Ga", 0.3333, 0.1667, 0.1024], ["Ga", 0.5, 0.5, 0.1024], ["Ga", 0.6667, 0.8333, 0.1024], ["Ga", 0.5, 0.0, 0.1024], ["Ga", 0.6667, 0.3333, 0.1024], ["Ga", 0.8333, 0.6667, 0.1024], ["Ga", 0.8333, 0.1667, 0.1024], ["N", 0.1667, 0.6667, 0.115], ["N", 0.3333, 1.0, 0.115], ["N", 0.1667, 0.1667, 0.115], ["N", 0.3333, 0.5, 0.115], ["N", 0.5, 0.8333, 0.115], ["N", 0.5, 0.3333, 0.115], ["N", 0.6667, 0.6667, 0.115], ["N", 0.8333, 1.0, 0.115], ["N", 0.6667, 0.1667, 0.115], ["N", 0.8333, 0.5, 0.115], ["N", 0.0, 0.8333, 0.115], ["N", 1.0, 0.3333, 0.115], ["Ga", 0.1667, 0.6667, 0.1535], ["Ga", 0.3333, 1.0, 0.1535], ["Ga", 0.1667, 0.1667, 0.1535], ["Ga", 0.3333, 0.5, 0.1535], ["Ga", 0.5, 0.8333, 0.1535], ["Ga", 0.5, 0.3333, 0.1535], ["Ga", 0.6667, 0.6667, 0.1535], ["Ga", 0.8333, 1.0, 0.1535], ["Ga", 0.6667, 0.1667, 0.1535], ["Ga", 0.8333, 0.5, 0.1535], ["Ga", 0.0, 0.8333, 0.1535], ["Ga", 1.0, 0.3333, 0.1535], ["N", 0.0, 0.5, 0.1662], ["N", 0.1667, 0.8333, 0.1662], ["N", 0.0, 0.0, 0.1662], ["N", 0.1667, 0.3333, 0.1662], ["N", 0.3333, 0.6667, 0.1662], ["N", 0.3333, 0.1667, 0.1662], ["N", 0.5, 0.5, 0.1662], ["N", 0.6667, 0.8333, 0.1662], ["N", 0.5, 0.0, 0.1662], ["N", 0.6667, 0.3333, 0.1662], ["N", 0.8333, 0.6667, 0.1662], ["N", 0.8333, 0.1667, 0.1662], ["Ga", 0.0, 0.5, 0.2047], ["Ga", 0.1667, 0.8333, 0.2047], ["Ga", 0.0, 0.0, 0.2047], ["Ga", 0.1667, 0.3333, 0.2047], ["Ga", 0.3333, 0.6667, 0.2047], ["Ga", 0.3333, 0.1667, 0.2047], ["Ga", 0.5, 0.5, 0.2047], ["Ga", 0.6667, 0.8333, 0.2047], ["Ga", 0.5, 0.0, 0.2047], ["Ga", 0.6667, 0.3333, 0.2047], ["Ga", 0.8333, 0.6667, 0.2047], ["Ga", 0.8333, 0.1667, 0.2047], ["N", 0.1667, 0.6667, 0.2173], ["N", 0.3333, 1.0, 0.2173], ["N", 0.1667, 0.1667, 0.2173], ["N", 0.3333, 0.5, 0.2173], ["N", 0.5, 0.8333, 0.2173], ["N", 0.5, 0.3333, 0.2173], ["N", 0.6667, 0.6667, 0.2173], ["N", 0.8333, 1.0, 0.2173], ["N", 0.6667, 0.1667, 0.2173], ["N", 0.8333, 0.5, 0.2173], ["N", 0.0, 0.8333, 0.2173], ["N", 1.0, 0.3333, 0.2173], ["H", 0.3333, 1.0, 0.2374], ["H", 0.1667, 0.1667, 0.2374], ["H", 0.3333, 0.5, 0.2374], ["H", 0.5, 0.8333, 0.2374], ["H", 0.6667, 0.6667, 0.2374], ["H", 0.6667, 0.1667, 0.2374], ["H", 0.8333, 0.5, 0.2374], ["H", 0.0, 0.8333, 0.2374], ["H", 1.0, 0.3333, 0.2374], ["Ca", 0.5263, 0.6881, 0.8907], ["O", 0.7176, 0.7138, 0.7042], ["Ca", 0.8965, 0.3372, 0.8812], ["Si", 0.9715, 0.5805, 0.8263], ["Ca", 0.4414, 0.5156, 0.787], ["O", 0.1894, 0.3404, 0.9657], ["O", 0.658, 0.6393, 0.9198], ["O", 0.2204, 0.1911, 0.6305], ["O", 0.1118, 0.0742, 0.8957], ["O", 0.8931, 0.5742, 0.6446], ["O", 0.2117, 0.6325, 0.6764], ["Ca", 0.9214, 0.1883, 0.818], ["O", 0.2894, 0.1527, 0.8], ["Ca", 0.0381, 0.7144, 0.6124], ["O", 0.7039, 0.0999, 0.8907], ["O", 0.8625, 0.7187, 0.5899], ["O", 0.1432, 0.6517, 0.7457], ["Ca", 0.9784, 0.1209, 0.9435], ["Ca", 0.5241, 0.5356, 0.7237], ["Si", 0.3432, 0.8198, 0.9537], ["O", 0.3316, 0.6785, 0.9657], ["Ca", 0.4177, 0.3982, 0.6618], ["O", 0.9584, 0.0021, 0.8184], ["O", 0.3529, 0.6362, 0.8057], ["Ca", 0.2019, 0.5088, 0.9348], ["Si", 0.9962, 0.5911, 0.7281], ["Ca", 0.2253, 0.4933, 0.8401], ["O", 0.0605, 0.0053, 0.9644], ["O", 0.4645, 0.9438, 0.8603], ["O", 0.831, 0.9034, 0.9249], ["O", 0.018, 0.3097, 0.9155], ["O", 0.1093, 0.832, 0.9028], ["O", 0.6154, 0.8105, 0.59], ["O", 0.6126, 0.6026, 0.8606], ["O", 0.6479, 0.7969, 0.9629], ["O", 0.6088, 0.5774, 0.6462], ["O", 0.0527, 0.9474, 0.7576], ["O", 0.3176, 0.1693, 0.585], ["O", 0.4721, 0.9606, 0.9663], ["Ca", 0.9891, 0.6814, 0.9387], ["O", 0.4619, 0.7614, 0.6521], ["O", 0.2934, 0.4401, 0.7497], ["O", 0.5258, 0.4868, 0.5879], ["Si", 0.5256, 0.4476, 0.8471], ["Ca", 0.8481, 0.7652, 0.7395], ["O", 0.2844, 0.5771, 0.8847], ["O", 0.9797, 0.4511, 0.7136], ["O", 0.5778, 0.4656, 0.8165], ["O", 0.2031, 0.8323, 0.9618], ["Ca", 0.4958, 0.1899, 0.7155], ["O", 0.9215, 0.4481, 0.8053], ["O", 0.851, 0.1404, 0.5896], ["Ca", 0.4153, 0.8356, 0.6131], ["O", 0.9701, 0.3154, 0.6437], ["O", 0.9149, 0.6821, 0.8141], ["O", 0.036, 0.2693, 0.8568], ["O", 0.4785, 0.4805, 0.9662], ["Ca", 0.4166, 0.1143, 0.6147], ["O", 0.6758, 0.8912, 0.8616], ["Si", 0.3411, 0.618, 0.6652], ["Ca", 0.2048, 0.8367, 0.6739], ["O", 0.3566, 0.3803, 0.8511], ["Ca", 0.1481, 0.5127, 0.7819], ["Ca", 0.1731, 0.1767, 0.8329], ["Ca", 0.5877, 0.3944, 0.9309], ["Ca", 0.7573, 0.573, 0.6792], ["O", 0.2936, 0.4951, 0.6433], ["O", 0.8237, 0.6994, 0.9612], ["O", 0.7116, 0.1327, 0.8396], ["Ca", 0.5965, 0.0816, 0.9324], ["Si", 0.1894, 0.1764, 0.5989], ["O", 0.3347, 0.9926, 0.7021], ["Ca", 0.8154, 0.2844, 0.6113], ["Ca", 0.7396, 0.507, 0.782], ["O", 0.6661, 0.3116, 0.962], ["O", 0.3424, 0.2109, 0.965], ["O", 0.8369, 0.4796, 0.9127], ["Si", 0.335, 0.3481, 0.9556], ["O", 0.3266, 0.9509, 0.7848], ["O", 0.9238, 0.8405, 0.8707], ["O", 0.6492, 0.3131, 0.5934], ["Ca", 0.8286, 0.9299, 0.6053], ["Ca", 0.9845, 0.4769, 0.6695], ["O", 0.3724, 0.158, 0.7521], ["O", 0.3632, 0.8193, 0.9223], ["Ca", 0.1348, 0.4478, 0.6112], ["Ca", 0.7967, 0.5994, 0.8827], ["Ca", 0.1828, 0.2023, 0.765], ["O", 0.3371, 0.3669, 0.9243], ["O", 0.5749, 0.3463, 0.8616], ["Ca", 0.866, 0.3492, 0.9434], ["O", 0.9837, 0.4999, 0.5913], ["O", 0.8137, 0.1469, 0.9625], ["Ca", 0.7895, 0.7961, 0.8339], ["O", 0.4857, 0.0128, 0.5885], ["O", 0.2522, 0.8844, 0.63], ["Ca", 0.3669, 0.8333, 0.8164], ["O", 0.304, 0.6401, 0.5901], ["Si", 0.3982, 0.1238, 0.7825], ["O", 0.3944, 0.5623, 0.6903], ["O", 0.6385, 0.6115, 0.7629], ["Ca", 0.2162, 0.9043, 0.7397], ["O", 0.2025, 0.9779, 0.8576], ["O", 0.8449, 0.9559, 0.6481], ["O", 0.0173, 0.7116, 0.7065], ["Ca", 0.0832, 0.9074, 0.7994], ["Ca", 0.4243, 0.129, 0.8747], ["Ca", 0.4803, 0.6124, 0.612], ["Ca", 0.711, 0.5242, 0.612], ["Ca", 0.6665, 0.7903, 0.6684], ["O", 0.1373, 0.3209, 0.8008], ["Ca", 0.2587, 0.7695, 0.8819], ["Si", 0.636, 0.0154, 0.8628], ["O", 0.4559, 0.1526, 0.9161], ["Si", 0.0855, 0.9285, 0.8809], ["Ca", 0.2185, 0.5315, 0.7191], ["Ca", 0.0192, 0.1537, 0.6529], ["Si", 0.7391, 0.7616, 0.9424], ["Ca", 0.8777, 0.0157, 0.8865], ["O", 0.0326, 0.5296, 0.9622], ["O", 0.888, 0.5036, 0.8534], ["O", 0.5448, 0.3822, 0.6946], ["O", 0.1815, 0.3101, 0.5874], ["Ca", 0.1979, 0.3209, 0.8896], ["O", 0.1414, 0.6641, 0.8314], ["O", 0.865, 0.5634, 0.7462], ["O", 0.5613, 0.2154, 0.7904], ["Ca", 0.6869, 0.3123, 0.8268], ["O", 0.0499, 0.0319, 0.5892], ["Ca", 0.2363, 0.0332, 0.9356]]}, "structure_after_r2scan": {"lattice_angstrom": [[9.567, 5.524, 0.0], [-9.567, 5.524, 0.0], [0.0, 0.0, 50.747]], "sites_fractional": [["Ga", 0.9953, 0.4991, 0.5549], ["Ga", 0.1693, 0.8347, 0.5449], ["Ga", 0.005, 0.0033, 0.5523], ["Ga", 0.1685, 0.3328, 0.5507], ["Ga", 0.3322, 0.6635, 0.5542], ["Ga", 0.3338, 0.1681, 0.5491], ["Ga", 0.5023, 0.4962, 0.5536], ["Ga", 0.6569, 0.8271, 0.5544], ["Ga", 0.5029, 0.0014, 0.5533], ["Ga", 0.6613, 0.3274, 0.5567], ["Ga", 0.8337, 0.671, 0.5544], ["Ga", 0.8348, 0.1653, 0.5551], ["N", 0.1646, 0.664, 0.5406], ["N", 0.3358, 0.0013, 0.5388], ["N", 0.1658, 0.1663, 0.5381], ["N", 0.3359, 0.5003, 0.5403], ["N", 0.4947, 0.8314, 0.5403], ["N", 0.5029, 0.3313, 0.5397], ["N", 0.667, 0.6673, 0.5405], ["N", 0.8323, 0.9954, 0.5418], ["N", 0.6699, 0.1679, 0.5411], ["N", 0.8287, 0.4988, 0.5421], ["N", 0.0019, 0.8359, 0.5398], ["N", 0.0007, 0.3351, 0.541], ["Ga", 0.1664, 0.6634, 0.5014], ["Ga", 0.3361, 0.0018, 0.5004], ["Ga", 0.166, 0.1666, 0.5006], ["Ga", 0.3347, 0.5005, 0.502], ["Ga", 0.4996, 0.8331, 0.5022], ["Ga", 0.5025, 0.3347, 0.5018], ["Ga", 0.6666, 0.6671, 0.5024], ["Ga", 0.8321, 0.9993, 0.5028], ["Ga", 0.6678, 0.1681, 0.5027], ["Ga", 0.8317, 0.4991, 0.5032], ["Ga", 0.9975, 0.8333, 0.501], ["Ga", 0.9991, 0.3332, 0.5024], ["N", 0.0, 0.5, 0.4891], ["N", 0.1667, 0.8333, 0.4891], ["N", 0.0, 0.0, 0.4891], ["N", 0.1667, 0.3333, 0.4891], ["N", 0.3333, 0.6667, 0.4891], ["N", 0.3333, 0.1667, 0.4891], ["N", 0.5, 0.5, 0.4891], ["N", 0.6667, 0.8333, 0.4891], ["N", 0.5, 0.0, 0.4891], ["N", 0.6667, 0.3333, 0.4891], ["N", 0.8333, 0.6667, 0.4891], ["N", 0.8333, 0.1667, 0.4891], ["Ga", 0.0, 0.5, 0.4505], ["Ga", 0.1667, 0.8333, 0.4505], ["Ga", 0.0, 0.0, 0.4505], ["Ga", 0.1667, 0.3333, 0.4505], ["Ga", 0.3333, 0.6667, 0.4505], ["Ga", 0.3333, 0.1667, 0.4505], ["Ga", 0.5, 0.5, 0.4505], ["Ga", 0.6667, 0.8333, 0.4505], ["Ga", 0.5, 0.0, 0.4505], ["Ga", 0.6667, 0.3333, 0.4505], ["Ga", 0.8333, 0.6667, 0.4505], ["Ga", 0.8333, 0.1667, 0.4505], ["N", 0.1667, 0.6667, 0.4379], ["N", 0.3333, 1.0, 0.4379], ["N", 0.1667, 0.1667, 0.4379], ["N", 0.3333, 0.5, 0.4379], ["N", 0.5, 0.8333, 0.4379], ["N", 0.5, 0.3333, 0.4379], ["N", 0.6667, 0.6667, 0.4379], ["N", 0.8333, 1.0, 0.4379], ["N", 0.6667, 0.1667, 0.4379], ["N", 0.8333, 0.5, 0.4379], ["N", 0.0, 0.8333, 0.4379], ["N", 1.0, 0.3333, 0.4379], ["Ga", 0.1667, 0.6667, 0.3994], ["Ga", 0.3333, 1.0, 0.3994], ["Ga", 0.1667, 0.1667, 0.3994], ["Ga", 0.3333, 0.5, 0.3994], ["Ga", 0.5, 0.8333, 0.3994], ["Ga", 0.5, 0.3333, 0.3994], ["Ga", 0.6667, 0.6667, 0.3994], ["Ga", 0.8333, 1.0, 0.3994], ["Ga", 0.6667, 0.1667, 0.3994], ["Ga", 0.8333, 0.5, 0.3994], ["Ga", 0.0, 0.8333, 0.3994], ["Ga", 1.0, 0.3333, 0.3994], ["N", 0.0, 0.5, 0.3867], ["N", 0.1667, 0.8333, 0.3867], ["N", 0.0, 0.0, 0.3867], ["N", 0.1667, 0.3333, 0.3867], ["N", 0.3333, 0.6667, 0.3867], ["N", 0.3333, 0.1667, 0.3867], ["N", 0.5, 0.5, 0.3867], ["N", 0.6667, 0.8333, 0.3867], ["N", 0.5, 0.0, 0.3867], ["N", 0.6667, 0.3333, 0.3867], ["N", 0.8333, 0.6667, 0.3867], ["N", 0.8333, 0.1667, 0.3867], ["Ga", 0.0, 0.5, 0.3482], ["Ga", 0.1667, 0.8333, 0.3482], ["Ga", 0.0, 0.0, 0.3482], ["Ga", 0.1667, 0.3333, 0.3482], ["Ga", 0.3333, 0.6667, 0.3482], ["Ga", 0.3333, 0.1667, 0.3482], ["Ga", 0.5, 0.5, 0.3482], ["Ga", 0.6667, 0.8333, 0.3482], ["Ga", 0.5, 0.0, 0.3482], ["Ga", 0.6667, 0.3333, 0.3482], ["Ga", 0.8333, 0.6667, 0.3482], ["Ga", 0.8333, 0.1667, 0.3482], ["N", 0.1667, 0.6667, 0.3356], ["N", 0.3333, 1.0, 0.3356], ["N", 0.1667, 0.1667, 0.3356], ["N", 0.3333, 0.5, 0.3356], ["N", 0.5, 0.8333, 0.3356], ["N", 0.5, 0.3333, 0.3356], ["N", 0.6667, 0.6667, 0.3356], ["N", 0.8333, 1.0, 0.3356], ["N", 0.6667, 0.1667, 0.3356], ["N", 0.8333, 0.5, 0.3356], ["N", 0.0, 0.8333, 0.3356], ["N", 1.0, 0.3333, 0.3356], ["H", 0.3333, 1.0, 0.3155], ["H", 0.1667, 0.1667, 0.3155], ["H", 0.3333, 0.5, 0.3155], ["H", 0.5, 0.8333, 0.3155], ["H", 0.6667, 0.6667, 0.3155], ["H", 0.6667, 0.1667, 0.3155], ["H", 0.8333, 0.5, 0.3155], ["H", 0.0, 0.8333, 0.3155], ["H", 1.0, 0.3333, 0.3155], ["Ga", 0.0055, 0.5077, 0.9987], ["Ga", 0.1685, 0.8346, 0.0001], ["Ga", 0.0078, 0.9993, 0.9986], ["Ga", 0.1638, 0.334, 0.0028], ["Ga", 0.3349, 0.6664, 0.0023], ["Ga", 0.3336, 0.173, 0.0011], ["Ga", 0.5007, 0.5009, 0.002], ["Ga", 0.6648, 0.831, 0.9989], ["Ga", 0.4989, 0.9984, 0.0018], ["Ga", 0.6645, 0.3296, 0.9978], ["Ga", 0.8289, 0.6703, 0.9985], ["Ga", 0.8275, 0.1608, 0.9985], ["N", 0.1688, 0.67, 0.0134], ["N", 0.3322, 0.0038, 0.0123], ["N", 0.1665, 0.1686, 0.0138], ["N", 0.3328, 0.5004, 0.014], ["N", 0.5024, 0.8337, 0.0135], ["N", 0.5036, 0.3344, 0.0132], ["N", 0.6662, 0.667, 0.013], ["N", 0.8359, 0.9973, 0.0112], ["N", 0.665, 0.1649, 0.0126], ["N", 0.8328, 0.5025, 0.0103], ["N", 0.0002, 0.8295, 0.012], ["N", 0.9953, 0.3341, 0.0117], ["Ga", 0.1662, 0.6669, 0.0514], ["Ga", 0.3329, 0.0005, 0.0512], ["Ga", 0.1662, 0.1662, 0.0517], ["Ga", 0.3335, 0.5001, 0.052], ["Ga", 0.5013, 0.8335, 0.0515], ["Ga", 0.5012, 0.3333, 0.0512], ["Ga", 0.6673, 0.6673, 0.0512], ["Ga", 0.8339, 0.9997, 0.0501], ["Ga", 0.667, 0.1672, 0.0509], ["Ga", 0.8329, 0.5005, 0.0498], ["Ga", 0.9997, 0.8326, 0.0507], ["Ga", 0.9984, 0.3334, 0.0507], ["N", 0.0, 0.5, 0.0638], ["N", 0.1667, 0.8333, 0.0638], ["N", 0.0, 0.0, 0.0638], ["N", 0.1667, 0.3333, 0.0638], ["N", 0.3333, 0.6667, 0.0638], ["N", 0.3333, 0.1667, 0.0638], ["N", 0.5, 0.5, 0.0638], ["N", 0.6667, 0.8333, 0.0638], ["N", 0.5, 0.0, 0.0638], ["N", 0.6667, 0.3333, 0.0638], ["N", 0.8333, 0.6667, 0.0638], ["N", 0.8333, 0.1667, 0.0638], ["Ga", 0.0, 0.5, 0.1024], ["Ga", 0.1667, 0.8333, 0.1024], ["Ga", 0.0, 0.0, 0.1024], ["Ga", 0.1667, 0.3333, 0.1024], ["Ga", 0.3333, 0.6667, 0.1024], ["Ga", 0.3333, 0.1667, 0.1024], ["Ga", 0.5, 0.5, 0.1024], ["Ga", 0.6667, 0.8333, 0.1024], ["Ga", 0.5, 0.0, 0.1024], ["Ga", 0.6667, 0.3333, 0.1024], ["Ga", 0.8333, 0.6667, 0.1024], ["Ga", 0.8333, 0.1667, 0.1024], ["N", 0.1667, 0.6667, 0.115], ["N", 0.3333, 1.0, 0.115], ["N", 0.1667, 0.1667, 0.115], ["N", 0.3333, 0.5, 0.115], ["N", 0.5, 0.8333, 0.115], ["N", 0.5, 0.3333, 0.115], ["N", 0.6667, 0.6667, 0.115], ["N", 0.8333, 1.0, 0.115], ["N", 0.6667, 0.1667, 0.115], ["N", 0.8333, 0.5, 0.115], ["N", 0.0, 0.8333, 0.115], ["N", 1.0, 0.3333, 0.115], ["Ga", 0.1667, 0.6667, 0.1535], ["Ga", 0.3333, 1.0, 0.1535], ["Ga", 0.1667, 0.1667, 0.1535], ["Ga", 0.3333, 0.5, 0.1535], ["Ga", 0.5, 0.8333, 0.1535], ["Ga", 0.5, 0.3333, 0.1535], ["Ga", 0.6667, 0.6667, 0.1535], ["Ga", 0.8333, 1.0, 0.1535], ["Ga", 0.6667, 0.1667, 0.1535], ["Ga", 0.8333, 0.5, 0.1535], ["Ga", 0.0, 0.8333, 0.1535], ["Ga", 1.0, 0.3333, 0.1535], ["N", 0.0, 0.5, 0.1662], ["N", 0.1667, 0.8333, 0.1662], ["N", 0.0, 0.0, 0.1662], ["N", 0.1667, 0.3333, 0.1662], ["N", 0.3333, 0.6667, 0.1662], ["N", 0.3333, 0.1667, 0.1662], ["N", 0.5, 0.5, 0.1662], ["N", 0.6667, 0.8333, 0.1662], ["N", 0.5, 0.0, 0.1662], ["N", 0.6667, 0.3333, 0.1662], ["N", 0.8333, 0.6667, 0.1662], ["N", 0.8333, 0.1667, 0.1662], ["Ga", 0.0, 0.5, 0.2047], ["Ga", 0.1667, 0.8333, 0.2047], ["Ga", 0.0, 0.0, 0.2047], ["Ga", 0.1667, 0.3333, 0.2047], ["Ga", 0.3333, 0.6667, 0.2047], ["Ga", 0.3333, 0.1667, 0.2047], ["Ga", 0.5, 0.5, 0.2047], ["Ga", 0.6667, 0.8333, 0.2047], ["Ga", 0.5, 0.0, 0.2047], ["Ga", 0.6667, 0.3333, 0.2047], ["Ga", 0.8333, 0.6667, 0.2047], ["Ga", 0.8333, 0.1667, 0.2047], ["N", 0.1667, 0.6667, 0.2173], ["N", 0.3333, 1.0, 0.2173], ["N", 0.1667, 0.1667, 0.2173], ["N", 0.3333, 0.5, 0.2173], ["N", 0.5, 0.8333, 0.2173], ["N", 0.5, 0.3333, 0.2173], ["N", 0.6667, 0.6667, 0.2173], ["N", 0.8333, 1.0, 0.2173], ["N", 0.6667, 0.1667, 0.2173], ["N", 0.8333, 0.5, 0.2173], ["N", 0.0, 0.8333, 0.2173], ["N", 1.0, 0.3333, 0.2173], ["H", 0.3333, 1.0, 0.2374], ["H", 0.1667, 0.1667, 0.2374], ["H", 0.3333, 0.5, 0.2374], ["H", 0.5, 0.8333, 0.2374], ["H", 0.6667, 0.6667, 0.2374], ["H", 0.6667, 0.1667, 0.2374], ["H", 0.8333, 0.5, 0.2374], ["H", 0.0, 0.8333, 0.2374], ["H", 1.0, 0.3333, 0.2374], ["Ca", 0.5128, 0.6835, 0.8913], ["O", 0.7224, 0.7172, 0.7049], ["Ca", 0.8885, 0.341, 0.8818], ["Si", 0.9671, 0.5895, 0.8278], ["Ca", 0.4393, 0.5269, 0.7872], ["O", 0.1848, 0.343, 0.9657], ["O", 0.6509, 0.6386, 0.9202], ["O", 0.2166, 0.1938, 0.6306], ["O", 0.0964, 0.0757, 0.8981], ["O", 0.8781, 0.544, 0.6431], ["O", 0.2186, 0.6385, 0.6767], ["Ca", 0.9073, 0.1829, 0.8182], ["O", 0.287, 0.166, 0.7999], ["Ca", 0.0341, 0.7085, 0.613], ["O", 0.6901, 0.1006, 0.8901], ["O", 0.8647, 0.709, 0.5895], ["O", 0.1473, 0.6712, 0.7441], ["Ca", 0.9754, 0.1209, 0.9428], ["Ca", 0.5287, 0.5398, 0.7237], ["Si", 0.3356, 0.8169, 0.9536], ["O", 0.3264, 0.6771, 0.966], ["Ca", 0.4258, 0.4088, 0.6615], ["O", 0.9478, 0.0021, 0.8185], ["O", 0.3321, 0.6348, 0.8048], ["Ca", 0.1984, 0.5126, 0.9342], ["Si", 0.9963, 0.5915, 0.7276], ["Ca", 0.2075, 0.4921, 0.8396], ["O", 0.0547, 0.0048, 0.9643], ["O", 0.45, 0.9402, 0.8602], ["O", 0.821, 0.9031, 0.9253], ["O", 0.0093, 0.3115, 0.9155], ["O", 0.102, 0.8362, 0.9023], ["O", 0.6257, 0.8209, 0.59], ["O", 0.605, 0.6022, 0.8622], ["O", 0.6409, 0.7948, 0.9635], ["O", 0.6177, 0.5897, 0.6468], ["O", 0.0519, 0.9541, 0.7579], ["O", 0.3112, 0.1629, 0.5851], ["O", 0.4668, 0.9583, 0.9657], ["Ca", 0.9858, 0.6844, 0.9389], ["O", 0.4713, 0.7754, 0.6531], ["O", 0.2928, 0.4482, 0.7502], ["O", 0.5192, 0.4875, 0.5886], ["Si", 0.516, 0.4519, 0.847], ["Ca", 0.845, 0.7714, 0.741], ["O", 0.2693, 0.5711, 0.8848], ["O", 0.9898, 0.4473, 0.7171], ["O", 0.5757, 0.4817, 0.8168], ["O", 0.1981, 0.8328, 0.9623], ["Ca", 0.4918, 0.1939, 0.7156], ["O", 0.9268, 0.4613, 0.8064], ["O", 0.8488, 0.1619, 0.5906], ["Ca", 0.411, 0.8367, 0.6138], ["O", 0.9856, 0.3257, 0.6451], ["O", 0.9127, 0.6908, 0.8148], ["O", 0.0239, 0.2679, 0.8567], ["O", 0.4746, 0.4808, 0.9661], ["Ca", 0.4239, 0.1219, 0.6139], ["O", 0.6625, 0.8895, 0.8616], ["Si", 0.3513, 0.6292, 0.6656], ["Ca", 0.2076, 0.84, 0.6743], ["O", 0.3471, 0.3898, 0.85], ["Ca", 0.1345, 0.5055, 0.7799], ["Ca", 0.1652, 0.182, 0.8329], ["Ca", 0.5812, 0.3952, 0.9314], ["Ca", 0.7628, 0.5769, 0.679], ["O", 0.3082, 0.5092, 0.6433], ["O", 0.819, 0.6998, 0.9612], ["O", 0.6949, 0.1286, 0.8388], ["Ca", 0.5945, 0.0918, 0.9335], ["Si", 0.1853, 0.1747, 0.599], ["O", 0.33, 0.9943, 0.7036], ["Ca", 0.8305, 0.3162, 0.6139], ["Ca", 0.7366, 0.5106, 0.7822], ["O", 0.66, 0.3084, 0.962], ["O", 0.3366, 0.2125, 0.9648], ["O", 0.8321, 0.4809, 0.9132], ["Si", 0.3296, 0.3503, 0.9555], ["O", 0.3318, 0.9677, 0.7858], ["O", 0.9145, 0.8467, 0.8712], ["O", 0.6491, 0.314, 0.5935], ["Ca", 0.8291, 0.9629, 0.6067], ["Ca", 0.9888, 0.4799, 0.672], ["O", 0.3717, 0.1694, 0.7522], ["O", 0.3445, 0.8065, 0.9223], ["Ca", 0.1453, 0.4508, 0.6117], ["Ca", 0.7913, 0.6075, 0.8842], ["Ca", 0.1793, 0.2102, 0.765], ["O", 0.3308, 0.37, 0.9242], ["O", 0.5567, 0.3415, 0.8604], ["Ca", 0.8642, 0.352, 0.944], ["O", 0.997, 0.5074, 0.5911], ["O", 0.8121, 0.149, 0.9627], ["Ca", 0.7805, 0.795, 0.8344], ["O", 0.478, 0.0084, 0.588], ["O", 0.2486, 0.8812, 0.6308], ["Ca", 0.354, 0.8341, 0.8168], ["O", 0.3126, 0.6438, 0.5902], ["Si", 0.3991, 0.1399, 0.783], ["O", 0.4049, 0.574, 0.6907], ["O", 0.638, 0.6192, 0.7631], ["Ca", 0.223, 0.9166, 0.7422], ["O", 0.1917, 0.9968, 0.858], ["O", 0.8496, 0.9703, 0.6499], ["O", 0.9998, 0.6806, 0.7011], ["Ca", 0.0768, 0.9158, 0.8002], ["Ca", 0.4163, 0.1273, 0.8752], ["Ca", 0.493, 0.6275, 0.6122], ["Ca", 0.706, 0.525, 0.6118], ["Ca", 0.6738, 0.7991, 0.6695], ["O", 0.1203, 0.3168, 0.7999], ["Ca", 0.2439, 0.7637, 0.8813], ["Si", 0.6217, 0.0133, 0.8624], ["O", 0.4493, 0.1546, 0.9166], ["Si", 0.0758, 0.9366, 0.8817], ["Ca", 0.2319, 0.5512, 0.7197], ["Ca", 0.0292, 0.1635, 0.6559], ["Si", 0.7321, 0.7613, 0.9428], ["Ca", 0.863, 0.0168, 0.8869], ["O", 0.0284, 0.5327, 0.9624], ["O", 0.8746, 0.5069, 0.8539], ["O", 0.5486, 0.3867, 0.6945], ["O", 0.18, 0.3087, 0.587], ["Ca", 0.1882, 0.3221, 0.8894], ["O", 0.1346, 0.6757, 0.8357], ["O", 0.8709, 0.5745, 0.7464], ["O", 0.5627, 0.2375, 0.7902], ["Ca", 0.6825, 0.3189, 0.8277], ["O", 0.043, 0.0324, 0.5894], ["Ca", 0.2299, 0.0331, 0.9359]]}, "definitions": "The barrier for holes is the channel's valence edge less the insulator's, and that for electrons is the insulator's conduction edge less the channel's. By our own rule, the glass's valence edge passes over one filled level for every 20 anions, which in oxides usually puts it 0.2 to 0.7 eV under the highest, and with nitrogen can put it further. Its conduction edge passes over up to as many empty levels that are spread over fewer than ten atoms.", "run_times": ["r²SCAN and HSE06 on the channel's crystal (4 atoms): 11 s on 16 vCPUs (Intel Xeon).", "melt, quench and vibrations of the glass with PET-MAD, 6 runs (110 atoms): 2,308 to 2,383 s each on 4 vCPUs (AMD EPYC).", "r²SCAN relaxation of the glass in the DFT code, 6 runs (110 atoms): 135 to 1,179 s each on 16 vCPUs (AMD EPYC, Intel Xeon).", "levels of the glass in the DFT code, once with HSE06 and twice with dielectric-dependent PBE0, 6 runs (110 atoms): 240 to 661 s each on 16 vCPUs (AMD EPYC).", "melt and quench of the insulator on the channel with PET-MAD, 10 runs (298 atoms): 1,369 to 2,965 s each on 16 vCPUs (AMD EPYC).", "r²SCAN relaxation of the stack in the DFT code, 10 runs (388 atoms): 345 to 1,219 s each on 16 vCPUs (Intel Xeon)."]}